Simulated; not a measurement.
{"formula": "Rb2Ti4H3F21", "space_group": "P-1", "property": "band gap", "method": {"name": "HSE06, without phonons or spin–orbit coupling, but for the values that name the coupling", "program": "dft", "known_error": "We have no test on such crystals, and in our tests on other compounds of early transition metals HSE06 was usually wider than the measured gap, mostly an edge of absorption, by 0.4 to 1.0 eV."}, "notes": ["Coordinates of k are in the reciprocal axes of the conventional cell."], "caution": "The crystal's structure or ground state is in some doubt; see the notes after the results.", "structure": {"cell": {"a": 10.182, "b": 10.404, "c": 10.501, "alpha": 89.9, "beta": 66.77, "gamma": 63.43}, "sites": [["Rb", "2i", 0.085, 0.1617, 0.358], ["Rb", "2i", 0.3248, 0.0817, 0.8944], ["Ti", "2i", 0.2006, 0.4015, 0.6067], ["Ti", "2i", 0.2163, 0.692, 0.8356], ["Ti", "2i", 0.3203, 0.5767, 0.2779], ["Ti", "2i", 0.3385, 0.8626, 0.5092], ["H", "2i", 0.1422, 0.4734, 1.0252], ["H", "2i", 0.3474, 0.8146, 0.1142], ["H", "2i", 0.3474, 0.2674, 0.1606], ["F", "2i", -0.0026, 0.5337, 0.6424], ["F", "2i", 0.0075, 0.8218, 0.8767], ["F", "2i", 0.1067, 0.6907, 0.3386], ["F", "2i", 0.1224, 0.979, 0.5651], ["F", "2i", 0.1643, 0.3073, 0.7462], ["F", "2i", 0.1695, 0.6145, 0.9903], ["F", "2i", 0.1411, 0.384, 0.0376], ["F", "2i", 0.2003, 0.5469, 0.7303], ["F", "2i", 0.2385, 0.2704, 0.4702], ["F", "2i", 0.2625, 0.8177, 0.8982], ["F", "2i", 0.2769, 0.507, 0.4545], ["F", "2i", 0.2822, 0.7444, 0.6475], ["F", "2i", 0.33, 0.9126, 0.1205], ["F", "2i", 0.3415, 0.4174, 0.1849], ["F", "2i", 0.3238, 0.7292, 0.3835], ["F", "2i", 0.3593, 0.9592, 0.6325], ["F", "2i", 0.3609, 0.1712, 0.1452], ["F", "2i", 0.3805, 0.6528, 0.1224], ["F", "2i", 0.4003, 0.9436, 0.3621], ["F", "2i", 0.4387, 0.297, 0.558], ["F", "2i", 0.4474, 0.5395, 0.7594]], "relaxed_in": "r²SCAN", "starting_structure": "a calculated one from the Materials Project"}, "values": {"band_gap_eV": 6.91, "gap_type": "direct", "valence_top_at": "zone-boundary point k = (0, 0.5, 0)", "conduction_bottom_at": "zone-boundary point k = (0, 0.5, 0)", "least_direct_gap_eV": 6.91, "band_gap_with_spin_orbit_eV": 6.9}, "ground_state": {"method": "r²SCAN", "program": "dft", "energy_above_hull_meV_per_atom": 0, "band_gap_eV": 5.21, "magnetic_order": "none"}, "notes_on_the_results": {"notes": ["The conduction bands are as low at the zone-boundary point k = (0.5, 0.5, 0.5), to within 0.01 eV.", "The gap with spin–orbit coupling is HSE06's, less the 0.01 eV that the coupling takes from the gap in r²SCAN on this structure.", "The remaining notes are on the crystal's structure and ground state.", "The crystal's relaxation moved far from the starting structure."]}, "run_times": {"this_property": ["HSE06 single point with band energies (60 atoms, 8 k-points, bands at 5 k-points): 63 s on 32 vCPUs (AMD EPYC).", "r²SCAN+SOC single point with band energies (60 atoms, 12 k-points, with a search for the band edges over many further k-points): 66 s on 16 vCPUs (AMD EPYC).", "Together these used 51 vCPU-minutes.", "Of these, the runs added for a study of the band edges with spin–orbit coupling (methods run: r²SCAN+SOC) used 18 vCPU-minutes.", "A calculation may also rest on runs that weren't added for it."]}}